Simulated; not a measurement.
{"formula": "CrSn4Se8", "space_group": "R-3m", "property": "band gap", "method": {"name": "HSE06, without phonons or spin–orbit coupling", "program": "dft", "known_error": "In our tests HSE06 left no gap in two magnets that are measured to have one of about 1 eV or more."}, "notes": ["The calculation keeps the crystal's symmetry, so it could miss a gap that needs orbitals or charges to order, or atoms to pair.", "The remaining notes are on the crystal's structure and ground state.", "Without a U, r²SCAN+rVV10 can turn an insulating sulfide or selenide with moments into a metal, as r²SCAN did GaV₄S₈ in our tests, though most such metals had no gap in HSE06 either.", "r²SCAN+rVV10 can give a metal moments that are too large, or that the real one lacks, and can choose the wrong order."], "structure": {"cell": {"a": 7.797, "c": 18.627}, "sites": [["Cr", "3a", 0, 0, 0], ["Sn", "3b", 0, 0, 0.5], ["Sn", "9d", 0.5, 0, 0.5], ["Se", "6c", 0, 0, 0.2514], ["Se", "18h", 0.1583, 0.8417, 0.0777]], "relaxed_in": "r²SCAN+rVV10", "starting_structure": "a calculated one from the Alexandria database"}, "values": {"band_gap_eV": 0.0}, "ground_state": {"method": "r²SCAN+rVV10", "program": "dft", "energy_above_hull_meV_per_atom": 45, "band_gap_eV": 0.0, "band_gap_with_spin_orbit_eV": 0.0, "magnetic_order": "antiferromagnetic"}, "run_times": {"this_property": ["HSE06 single point with band energies, 2 runs (26 atoms, 24 k-points, bands at 9 k-points, spin-polarised): 2.5 to 5.4 min each on 32 vCPUs.", "PBEsol+U single point, 3 runs (26 atoms, 4 k-points, spin-polarised): 28 to 30 s each on 4 vCPUs (AMD EPYC), summing to 86 s.", "PBEsol+U search for the lowest filling of the orbitals (26 atoms, 4 k-points, spin-polarised, light settings): 6.8 min on 4 vCPUs (AMD EPYC).", "PBEsol+U single point, 3 runs (26 atoms, 4 k-points, spin-polarised): 13 to 17 s each on 4 vCPUs (AMD EPYC), summing to 47 s.", "Together these used 4.8 vCPU-hours."]}}